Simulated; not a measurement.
{"formula": "Sc4SiTe3", "space_group": "P2/c", "property": "relaxed structure and formation energy", "method": {"name": "r²SCAN", "program": "dft", "known_error": "On compounds other than oxides and halides in our tests, it missed measured formation enthalpies by 0.06 eV per atom and volumes by 1.6% on average. Its competing phases and elements may have used any of our builds. Put on one zero, their energies agreed within 0.13 meV per atom in nine of ten, but about one magnetic run in fifty ended in another state."}, "notes": ["A learned potential took the relaxation's first steps, and DFT finished it. No distortion of lower symmetry was looked for, except any that an order of spins or orbitals brings, so the crystal may be unstable against one.", "The values with spin–orbit coupling rest on a further run, with no atom moved. All the others leave it out.", "The hull is built from a list of measured and predicted phases of these elements, in the same method. Most of those were relaxed by a learned potential and then loosely by DFT, which in a few left the potential's cell as it was.", "In our tests the cohesive energies of 22 transition metals missed by 0.4 eV per atom on average, and a compound carries its elements' errors in proportion.", "The states at the Fermi level are averaged over about 0.1 eV.", "A label such as Sc1 counts that element's sites, in the structure's order.", "The formation energy is relative to hcp Sc (ferromagnetic in r²SCAN, unlike the real metal; the moments lower that metal by about 40 meV per Sc atom), diamond Si and trigonal Te.", "Our list of phases has no other structure of this formula, so none was compared."], "structure": {"cell": {"a": 7.151, "b": 8.225, "c": 7.041, "beta": 109.16}, "sites": [["Sc", "4g", 0.2177, 0.1111, 0.0017], ["Sc", "4g", 0.2286, 0.3428, 0.4744], ["Si", "2e", 0, 0.1166, 0.25], ["Te", "2e", 0, 0.619, 0.25], ["Te", "2f", 0.5, 0.3802, 0.25], ["Te", "2f", 0.5, 0.8774, 0.25]], "relaxed_in": "r²SCAN", "before_relaxation": {"source": "a calculated one from the Alexandria database", "space_group": "P2/c", "cell": {"a": 7.147, "b": 8.237, "c": 7.033, "beta": 109.15}, "sites": [["Sc", "4g", 0.2187, 0.1121, 0.0021], ["Sc", "4g", 0.2281, 0.3414, 0.4742], ["Si", "2e", 0, 0.1149, 0.25], ["Te", "2e", 0, 0.6183, 0.25], ["Te", "2f", 0.5, 0.3819, 0.25], ["Te", "2f", 0.5, 0.878, 0.25]]}}, "values": {"formation_energy_eV_per_atom": -1.237, "energy_above_hull_meV_per_atom": 5, "cohesive_energy_eV_per_atom": 4.69, "band_gap_eV": 0.0, "states_at_fermi_level_per_eV_per_atom": 0.46, "unenhanced_sommerfeld_coefficient_mJ_per_K2_per_mol_of_atoms": 1.09, "density_g_per_cm3": 5.02, "volume_Å3_per_atom": 24.45, "magnetic_order": "none", "formation_energy_with_spin_orbit_eV_per_atom": -1.23, "band_gap_with_spin_orbit_eV": 0.0, "states_at_fermi_level_with_spin_orbit_per_eV_per_atom": 0.46, "dimensions_of_bonding": 3, "is_polar": false, "nearest_neighbours_Å": {"Sc–Si": 2.63, "Sc–Te": 2.89}, "neighbours": {"Sc1": "2 Si at 2.69 and 2.70 Å, 4 Te at 2.92 to 3.12 Å and 1 Sc at 3.60 Å", "Sc2": "1 Si at 2.63 Å and 5 Te (2 at 2.89, 2 at 2.94 and 1 at 3.20 Å)", "Si": "6 Sc (2 at 2.63, 2 at 2.69 and 2 at 2.70 Å) [octahedron, angles 84 to 95°]", "Te1": "6 Sc (4 at 2.94 and 2 at 2.95 Å)", "Te2": "6 Sc (2 at 2.89, 2 at 3.12 and 2 at 3.20 Å)", "Te3": "6 Sc (2 at 2.89, 2 at 2.92 and 2 at 3.09 Å)"}, "lowest_mixture_of_other_formulas": [{"formula": "Sc5Te6", "space_group": "P-3m1", "share_of_atoms": 0.688, "formation_energy_eV_per_atom": -1.433, "structure_is_by_analogy": true}, {"formula": "Sc5Si3", "space_group": "P6_3/mcm", "share_of_atoms": 0.25, "formation_energy_eV_per_atom": -0.81, "structure_is_from": "the Materials Project"}, {"formula": "ScSi", "space_group": "Cmcm", "share_of_atoms": 0.062, "formation_energy_eV_per_atom": -0.87, "structure_is_from": "the Materials Project"}], "energy_above_that_mixture_meV_per_atom": 5}, "notes_on_the_results": {"notes": ["Through its 4 Te, Sc1 shares edges with 5 Sc, and corners with 10 Sc (Sc–Te–Sc 79 to 176°). Through its 5 Te, Sc2 shares edges with 8 Sc, and corners with 9 Sc (Sc–Te–Sc 79 to 176°). That count leaves out Si.", "The relaxed crystal is itself among the listed phases, one from Alexandria.", "No lower state came from starting with parallel or opposed spins."]}, "run_times": {"relaxation_and_ground_state": ["The learned potential PET-MAD, first guess at the structure, which DFT may not use (16 atoms): 10 s on 4 vCPUs (Intel Xeon).", "r²SCAN single point (16 atoms, 36 k-points, spin-polarised): 41 s on 4 vCPUs (AMD EPYC).", "r²SCAN single point, 11 runs (16 atoms): from 9 s (90 k-points, light settings) to 25 s (90 k-points, spin-polarised, light settings) on 16 vCPUs (AMD EPYC), summing to 3.0 min.", "r²SCAN relaxation (16 atoms, 120 k-points, 5 steps): 24 s on 16 vCPUs (AMD EPYC).", "r²SCAN single point with band energies (16 atoms, 120 k-points, bands at 196 k-points): 20 s on 16 vCPUs (AMD EPYC).", "r²SCAN single point with density of states (16 atoms, 48 k-points, 384-point k-mesh for the density of states): 15 s on 16 vCPUs (AMD EPYC).", "r²SCAN+SOC single point with density of states (16 atoms, 48 k-points, 384-point k-mesh for the density of states): 75 s on 16 vCPUs (AMD EPYC).", "Together these used 87 vCPU-minutes."]}}